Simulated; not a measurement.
{"series": "X• + HCl → X–Cl + H (X is the site's own atom), at the dangling bond that H123 leaves in a stack of SiO₂ on Si(110), and in stacks of the same bonding, by the channel's share of Ge", "what_changes": "the channel's share of Ge", "about": "These values are gathered from the members' own records, and the series may have further members that aren't given here. A pair of members is compared in the methods that have both. The methods disagree on it if two put it in opposite orders, each by more than any stated margin, and it's otherwise too close to tell if one is within that margin. Signs are counted likewise. A percentage is null where the mean size is within the margin. Agreement between methods doesn't show that they're right.", "quantities": [{"quantity": "the barrier from the start, in eV", "methods_and_checks": ["Plane-wave PAW DFT, with waves that fade out about a cutoff of 510 eV and end at 561, the one k-point (¼, ¼, ¼) and 0.01 eV of Gaussian smearing. A learned potential proposed each route, and r²SCAN and HSE06 each relaxed its ends and its elastic band, unless a member's note says otherwise. The other hybrids are single points on HSE06's path, and the other functionals on r²SCAN's. Each member has its own lowest route, so the partner atoms can differ, as well as what the series changes. A route has a start and an end. Each is this route's own local minimum, with the reactants or the products side by side, and their lowest form can lie well under it. A site alone was relaxed once from the clean stack's structure, with no search for lower forms. Against 10 measured activation energies of H₂'s reaction with dangling bonds and of the H's loss, with zero-point terms, HSE06 was 0.35 eV off on average (16% of their size). That missed our marks, but beat predicting no change between like cases. The others' mean misses were: HISS 0.36 eV (17%), r²SCAN 0.39 eV (18%). At the Si and Ge of a channel, its barriers counted from H₂ in the gas were on average 0.33 eV too low (21%), and its energies to free an H atom 0.48 eV too high (18%). Some of the measured barriers count from H₂ dissolved in the oxide, which could move that first error by 0.1 eV (6%) either way. Those are all in Si, SiGe, SiC or SiO₂, and no other material's, passivant's or step's energy was checked."], "members": [{"member": "0%: a dangling bond on Si, backed by two O and one Si, with Si", "HSE06": 0.68, "HISS": 0.79, "LC-ωPBE": 0.88, "r²SCAN": 0.6, "r²SCAN+rVV10": 0.6, "RPBE": 0.49}, {"member": "25%: a dangling bond on Si, backed by two O and one Si, with Si₀.₇₅Ge₀.₂₅", "HSE06": 0.64, "HISS": 0.77, "LC-ωPBE": 0.86, "r²SCAN": 0.57, "r²SCAN+rVV10": 0.58, "RPBE": 0.49}], "agreement": {"margin": 0.05, "all methods": {"on_each_member's_sign": {"agree": 2, "disagree": 0}, "on_each_pair's_order": {"agree": 0, "disagree": 0, "too_close_to_tell": 1}}, "HISS against HSE06": {"on_each_member's_sign": {"agree": 2, "disagree": 0}, "on_each_pair's_order": {"agree": 0, "disagree": 0, "too_close_to_tell": 1}, "mean_difference": 0.12, "mean_absolute_difference_as_percent_of_the_mean_size": 18.2, "mean_absolute_difference_in_changes_between_members_as_percent_of_their_mean_size": null}, "LC-ωPBE against HSE06": {"on_each_member's_sign": {"agree": 2, "disagree": 0}, "on_each_pair's_order": {"agree": 0, "disagree": 0, "too_close_to_tell": 1}, "mean_difference": 0.21, "mean_absolute_difference_as_percent_of_the_mean_size": 31.8, "mean_absolute_difference_in_changes_between_members_as_percent_of_their_mean_size": null}, "r²SCAN against HSE06": {"on_each_member's_sign": {"agree": 2, "disagree": 0}, "on_each_pair's_order": {"agree": 0, "disagree": 0, "too_close_to_tell": 1}, "mean_difference": -0.075, "mean_absolute_difference_as_percent_of_the_mean_size": 11.4, "mean_absolute_difference_in_changes_between_members_as_percent_of_their_mean_size": null}, "r²SCAN+rVV10 against HSE06": {"on_each_member's_sign": {"agree": 2, "disagree": 0}, "on_each_pair's_order": {"agree": 0, "disagree": 0, "too_close_to_tell": 1}, "mean_difference": -0.07, "mean_absolute_difference_as_percent_of_the_mean_size": 10.6, "mean_absolute_difference_in_changes_between_members_as_percent_of_their_mean_size": null}, "RPBE against HSE06": {"on_each_member's_sign": {"agree": 2, "disagree": 0}, "on_each_pair's_order": {"agree": 0, "disagree": 0, "too_close_to_tell": 1}, "mean_difference": -0.17, "mean_absolute_difference_as_percent_of_the_mean_size": 25.8, "mean_absolute_difference_in_changes_between_members_as_percent_of_their_mean_size": null}}}, {"quantity": "the reverse barrier, in eV", "methods_and_checks": ["Plane-wave PAW DFT, with waves that fade out about a cutoff of 510 eV and end at 561, the one k-point (¼, ¼, ¼) and 0.01 eV of Gaussian smearing. A learned potential proposed each route, and r²SCAN and HSE06 each relaxed its ends and its elastic band, unless a member's note says otherwise. The other hybrids are single points on HSE06's path, and the other functionals on r²SCAN's. Each member has its own lowest route, so the partner atoms can differ, as well as what the series changes. A route has a start and an end. Each is this route's own local minimum, with the reactants or the products side by side, and their lowest form can lie well under it. A site alone was relaxed once from the clean stack's structure, with no search for lower forms. Against 10 measured activation energies of H₂'s reaction with dangling bonds and of the H's loss, with zero-point terms, HSE06 was 0.35 eV off on average (16% of their size). That missed our marks, but beat predicting no change between like cases. The others' mean misses were: HISS 0.36 eV (17%), r²SCAN 0.39 eV (18%). At the Si and Ge of a channel, its barriers counted from H₂ in the gas were on average 0.33 eV too low (21%), and its energies to free an H atom 0.48 eV too high (18%). Some of the measured barriers count from H₂ dissolved in the oxide, which could move that first error by 0.1 eV (6%) either way. Those are all in Si, SiGe, SiC or SiO₂, and no other material's, passivant's or step's energy was checked."], "members": [{"member": "0%: a dangling bond on Si, backed by two O and one Si, with Si", "HSE06": 0.69, "HISS": 0.91, "LC-ωPBE": 1.07, "r²SCAN": 0.63, "r²SCAN+rVV10": 0.63, "RPBE": 0.35}, {"member": "25%: a dangling bond on Si, backed by two O and one Si, with Si₀.₇₅Ge₀.₂₅", "HSE06": 0.68, "HISS": 0.9, "LC-ωPBE": 1.08, "r²SCAN": 0.61, "r²SCAN+rVV10": 0.62, "RPBE": 0.34}], "agreement": {"margin": 0.05, "all methods": {"on_each_member's_sign": {"agree": 2, "disagree": 0}, "on_each_pair's_order": {"agree": 0, "disagree": 0, "too_close_to_tell": 1}}, "HISS against HSE06": {"on_each_member's_sign": {"agree": 2, "disagree": 0}, "on_each_pair's_order": {"agree": 0, "disagree": 0, "too_close_to_tell": 1}, "mean_difference": 0.22, "mean_absolute_difference_as_percent_of_the_mean_size": 32.1, "mean_absolute_difference_in_changes_between_members_as_percent_of_their_mean_size": null}, "LC-ωPBE against HSE06": {"on_each_member's_sign": {"agree": 2, "disagree": 0}, "on_each_pair's_order": {"agree": 0, "disagree": 0, "too_close_to_tell": 1}, "mean_difference": 0.39, "mean_absolute_difference_as_percent_of_the_mean_size": 56.9, "mean_absolute_difference_in_changes_between_members_as_percent_of_their_mean_size": null}, "r²SCAN against HSE06": {"on_each_member's_sign": {"agree": 2, "disagree": 0}, "on_each_pair's_order": {"agree": 0, "disagree": 0, "too_close_to_tell": 1}, "mean_difference": -0.065, "mean_absolute_difference_as_percent_of_the_mean_size": 9.5, "mean_absolute_difference_in_changes_between_members_as_percent_of_their_mean_size": null}, "r²SCAN+rVV10 against HSE06": {"on_each_member's_sign": {"agree": 2, "disagree": 0}, "on_each_pair's_order": {"agree": 0, "disagree": 0, "too_close_to_tell": 1}, "mean_difference": -0.06, "mean_absolute_difference_as_percent_of_the_mean_size": 8.8, "mean_absolute_difference_in_changes_between_members_as_percent_of_their_mean_size": null}, "RPBE against HSE06": {"on_each_member's_sign": {"agree": 2, "disagree": 0}, "on_each_pair's_order": {"agree": 0, "disagree": 0, "too_close_to_tell": 1}, "mean_difference": -0.34, "mean_absolute_difference_as_percent_of_the_mean_size": 49.6, "mean_absolute_difference_in_changes_between_members_as_percent_of_their_mean_size": null}}}, {"quantity": "the reaction energy, in eV", "methods_and_checks": ["Plane-wave PAW DFT, with waves that fade out about a cutoff of 510 eV and end at 561, the one k-point (¼, ¼, ¼) and 0.01 eV of Gaussian smearing. A learned potential proposed each route, and r²SCAN and HSE06 each relaxed its ends and its elastic band, unless a member's note says otherwise. The other hybrids are single points on HSE06's path, and the other functionals on r²SCAN's. Each member has its own lowest route, so the partner atoms can differ, as well as what the series changes. A route has a start and an end. Each is this route's own local minimum, with the reactants or the products side by side, and their lowest form can lie well under it. A site alone was relaxed once from the clean stack's structure, with no search for lower forms. Against 10 measured activation energies of H₂'s reaction with dangling bonds and of the H's loss, with zero-point terms, HSE06 was 0.35 eV off on average (16% of their size). That missed our marks, but beat predicting no change between like cases. The others' mean misses were: HISS 0.36 eV (17%), r²SCAN 0.39 eV (18%). At the Si and Ge of a channel, its barriers counted from H₂ in the gas were on average 0.33 eV too low (21%), and its energies to free an H atom 0.48 eV too high (18%). Some of the measured barriers count from H₂ dissolved in the oxide, which could move that first error by 0.1 eV (6%) either way. Those are all in Si, SiGe, SiC or SiO₂, and no other material's, passivant's or step's energy was checked."], "members": [{"member": "0%: a dangling bond on Si, backed by two O and one Si, with Si", "HSE06": -0.01, "HISS": -0.12, "LC-ωPBE": -0.2, "r²SCAN": -0.03, "r²SCAN+rVV10": -0.03, "RPBE": 0.14}, {"member": "25%: a dangling bond on Si, backed by two O and one Si, with Si₀.₇₅Ge₀.₂₅", "HSE06": -0.04, "HISS": -0.13, "LC-ωPBE": -0.22, "r²SCAN": -0.04, "r²SCAN+rVV10": -0.05, "RPBE": 0.14}], "agreement": {"margin": 0.05, "all methods": {"on_each_member's_sign": {"agree": 0, "disagree": 2}, "on_each_pair's_order": {"agree": 0, "disagree": 0, "too_close_to_tell": 1}}, "HISS against HSE06": {"on_each_member's_sign": {"agree": 0, "disagree": 0, "too_close_to_tell": 2}, "on_each_pair's_order": {"agree": 0, "disagree": 0, "too_close_to_tell": 1}, "mean_difference": -0.1, "mean_absolute_difference_as_percent_of_the_mean_size": null, "mean_absolute_difference_in_changes_between_members_as_percent_of_their_mean_size": null}, "LC-ωPBE against HSE06": {"on_each_member's_sign": {"agree": 0, "disagree": 0, "too_close_to_tell": 2}, "on_each_pair's_order": {"agree": 0, "disagree": 0, "too_close_to_tell": 1}, "mean_difference": -0.185, "mean_absolute_difference_as_percent_of_the_mean_size": null, "mean_absolute_difference_in_changes_between_members_as_percent_of_their_mean_size": null}, "r²SCAN against HSE06": {"on_each_member's_sign": {"agree": 0, "disagree": 0, "too_close_to_tell": 2}, "on_each_pair's_order": {"agree": 0, "disagree": 0, "too_close_to_tell": 1}, "mean_difference": -0.01, "mean_absolute_difference_as_percent_of_the_mean_size": null, "mean_absolute_difference_in_changes_between_members_as_percent_of_their_mean_size": null}, "r²SCAN+rVV10 against HSE06": {"on_each_member's_sign": {"agree": 0, "disagree": 0, "too_close_to_tell": 2}, "on_each_pair's_order": {"agree": 0, "disagree": 0, "too_close_to_tell": 1}, "mean_difference": -0.015, "mean_absolute_difference_as_percent_of_the_mean_size": null, "mean_absolute_difference_in_changes_between_members_as_percent_of_their_mean_size": null}, "RPBE against HSE06": {"on_each_member's_sign": {"agree": 0, "disagree": 0, "too_close_to_tell": 2}, "on_each_pair's_order": {"agree": 0, "disagree": 0, "too_close_to_tell": 1}, "mean_difference": 0.165, "mean_absolute_difference_as_percent_of_the_mean_size": null, "mean_absolute_difference_in_changes_between_members_as_percent_of_their_mean_size": null}}}, {"quantity": "the top's height over the separated reactants, with the site neutral, any molecule in the gas and any carrier at the band edge of the material that each member names, in eV", "methods_and_checks": ["Plane-wave PAW DFT, with waves that fade out about a cutoff of 510 eV and end at 561, the one k-point (¼, ¼, ¼) and 0.01 eV of Gaussian smearing. A learned potential proposed each route, and r²SCAN and HSE06 each relaxed its ends and its elastic band, unless a member's note says otherwise. The other hybrids are single points on HSE06's path, and the other functionals on r²SCAN's. Each member has its own lowest route, so the partner atoms can differ, as well as what the series changes. A route has a start and an end. Each is this route's own local minimum, with the reactants or the products side by side, and their lowest form can lie well under it. A site alone was relaxed once from the clean stack's structure, with no search for lower forms. Against 10 measured activation energies of H₂'s reaction with dangling bonds and of the H's loss, with zero-point terms, HSE06 was 0.35 eV off on average (16% of their size). That missed our marks, but beat predicting no change between like cases. The others' mean misses were: HISS 0.36 eV (17%), r²SCAN 0.39 eV (18%). At the Si and Ge of a channel, its barriers counted from H₂ in the gas were on average 0.33 eV too low (21%), and its energies to free an H atom 0.48 eV too high (18%). Some of the measured barriers count from H₂ dissolved in the oxide, which could move that first error by 0.1 eV (6%) either way. Those are all in Si, SiGe, SiC or SiO₂, and no other material's, passivant's or step's energy was checked."], "members": [{"member": "0%: a dangling bond on Si, backed by two O and one Si, with Si", "HSE06": 1.32, "HISS": 1.36, "LC-ωPBE": 1.53, "r²SCAN": 0.99, "r²SCAN+rVV10": 0.7, "RPBE": 1.76}, {"member": "25%: a dangling bond on Si, backed by two O and one Si, with Si₀.₇₅Ge₀.₂₅", "HSE06": 1.33, "HISS": 1.36, "LC-ωPBE": 1.52, "r²SCAN": 1.0, "r²SCAN+rVV10": 0.71, "RPBE": 1.78}], "agreement": {"margin": 0.05, "all methods": {"on_each_member's_sign": {"agree": 2, "disagree": 0}, "on_each_pair's_order": {"agree": 0, "disagree": 0, "too_close_to_tell": 1}}, "HISS against HSE06": {"on_each_member's_sign": {"agree": 2, "disagree": 0}, "on_each_pair's_order": {"agree": 0, "disagree": 0, "too_close_to_tell": 1}, "mean_difference": 0.035, "mean_absolute_difference_as_percent_of_the_mean_size": 2.6, "mean_absolute_difference_in_changes_between_members_as_percent_of_their_mean_size": null}, "LC-ωPBE against HSE06": {"on_each_member's_sign": {"agree": 2, "disagree": 0}, "on_each_pair's_order": {"agree": 0, "disagree": 0, "too_close_to_tell": 1}, "mean_difference": 0.2, "mean_absolute_difference_as_percent_of_the_mean_size": 15.1, "mean_absolute_difference_in_changes_between_members_as_percent_of_their_mean_size": null}, "r²SCAN against HSE06": {"on_each_member's_sign": {"agree": 2, "disagree": 0}, "on_each_pair's_order": {"agree": 0, "disagree": 0, "too_close_to_tell": 1}, "mean_difference": -0.33, "mean_absolute_difference_as_percent_of_the_mean_size": 24.9, "mean_absolute_difference_in_changes_between_members_as_percent_of_their_mean_size": null}, "r²SCAN+rVV10 against HSE06": {"on_each_member's_sign": {"agree": 2, "disagree": 0}, "on_each_pair's_order": {"agree": 0, "disagree": 0, "too_close_to_tell": 1}, "mean_difference": -0.62, "mean_absolute_difference_as_percent_of_the_mean_size": 46.8, "mean_absolute_difference_in_changes_between_members_as_percent_of_their_mean_size": null}, "RPBE against HSE06": {"on_each_member's_sign": {"agree": 2, "disagree": 0}, "on_each_pair's_order": {"agree": 0, "disagree": 0, "too_close_to_tell": 1}, "mean_difference": 0.445, "mean_absolute_difference_as_percent_of_the_mean_size": 33.6, "mean_absolute_difference_in_changes_between_members_as_percent_of_their_mean_size": null}}}, {"quantity": "the reaction energy between the separated reactants and products, in eV", "methods_and_checks": ["Plane-wave PAW DFT, with waves that fade out about a cutoff of 510 eV and end at 561, the one k-point (¼, ¼, ¼) and 0.01 eV of Gaussian smearing. A learned potential proposed each route, and r²SCAN and HSE06 each relaxed its ends and its elastic band, unless a member's note says otherwise. The other hybrids are single points on HSE06's path, and the other functionals on r²SCAN's. Each member has its own lowest route, so the partner atoms can differ, as well as what the series changes. A route has a start and an end. Each is this route's own local minimum, with the reactants or the products side by side, and their lowest form can lie well under it. A site alone was relaxed once from the clean stack's structure, with no search for lower forms. Against 10 measured activation energies of H₂'s reaction with dangling bonds and of the H's loss, with zero-point terms, HSE06 was 0.35 eV off on average (16% of their size). That missed our marks, but beat predicting no change between like cases. The others' mean misses were: HISS 0.36 eV (17%), r²SCAN 0.39 eV (18%). At the Si and Ge of a channel, its barriers counted from H₂ in the gas were on average 0.33 eV too low (21%), and its energies to free an H atom 0.48 eV too high (18%). Some of the measured barriers count from H₂ dissolved in the oxide, which could move that first error by 0.1 eV (6%) either way. Those are all in Si, SiGe, SiC or SiO₂, and no other material's, passivant's or step's energy was checked."], "members": [{"member": "0%: a dangling bond on Si, backed by two O and one Si, with Si", "HSE06": 0.5, "HISS": 0.35, "LC-ωPBE": 0.35, "r²SCAN": 0.39, "r²SCAN+rVV10": 0.17, "RPBE": 1.09}, {"member": "25%: a dangling bond on Si, backed by two O and one Si, with Si₀.₇₅Ge₀.₂₅", "HSE06": 0.51, "HISS": 0.36, "LC-ωPBE": 0.34, "r²SCAN": 0.4, "r²SCAN+rVV10": 0.18, "RPBE": 1.11}], "agreement": {"margin": 0.05, "all methods": {"on_each_member's_sign": {"agree": 2, "disagree": 0}, "on_each_pair's_order": {"agree": 0, "disagree": 0, "too_close_to_tell": 1}}, "HISS against HSE06": {"on_each_member's_sign": {"agree": 2, "disagree": 0}, "on_each_pair's_order": {"agree": 0, "disagree": 0, "too_close_to_tell": 1}, "mean_difference": -0.15, "mean_absolute_difference_as_percent_of_the_mean_size": 29.7, "mean_absolute_difference_in_changes_between_members_as_percent_of_their_mean_size": null}, "LC-ωPBE against HSE06": {"on_each_member's_sign": {"agree": 2, "disagree": 0}, "on_each_pair's_order": {"agree": 0, "disagree": 0, "too_close_to_tell": 1}, "mean_difference": -0.16, "mean_absolute_difference_as_percent_of_the_mean_size": 31.7, "mean_absolute_difference_in_changes_between_members_as_percent_of_their_mean_size": null}, "r²SCAN against HSE06": {"on_each_member's_sign": {"agree": 2, "disagree": 0}, "on_each_pair's_order": {"agree": 0, "disagree": 0, "too_close_to_tell": 1}, "mean_difference": -0.11, "mean_absolute_difference_as_percent_of_the_mean_size": 21.8, "mean_absolute_difference_in_changes_between_members_as_percent_of_their_mean_size": null}, "r²SCAN+rVV10 against HSE06": {"on_each_member's_sign": {"agree": 2, "disagree": 0}, "on_each_pair's_order": {"agree": 0, "disagree": 0, "too_close_to_tell": 1}, "mean_difference": -0.33, "mean_absolute_difference_as_percent_of_the_mean_size": 65.3, "mean_absolute_difference_in_changes_between_members_as_percent_of_their_mean_size": null}, "RPBE against HSE06": {"on_each_member's_sign": {"agree": 2, "disagree": 0}, "on_each_pair's_order": {"agree": 0, "disagree": 0, "too_close_to_tell": 1}, "mean_difference": 0.595, "mean_absolute_difference_as_percent_of_the_mean_size": 117.8, "mean_absolute_difference_in_changes_between_members_as_percent_of_their_mean_size": null}}}]}